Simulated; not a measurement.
{"formula": "C11H13NO3", "space_group": "P-1", "property": "Bader charges", "method": {"name": "r²SCAN+rVV10, with Bader's analysis of the density", "program": "our DFT code", "known_error": "In our tests on over 100 crystals, our DFT code's and VASP's mean charges of an element differed by 0.01 e in the median, and by about 0.3 e at most, in perchlorates, where our DFT code's match a calculation with all the electrons."}, "notes": ["Sites are numbered by element in the order of the structure's list, and are given only where an element's atoms differ by 0.05 e or more.", "A Bader charge is not an oxidation state: in a salt it's usually smaller, and in an alloy it also counts how the atoms share the space.", "Our own script averages the atoms' charges, and gives any maximum of the density on a bond between two like atoms of a non-metal or metalloid to those atoms.", "The remaining notes are on the crystal's structure and ground state.", "In a crystal of molecules, the gap in r²SCAN+rVV10 was typically 35 to 45% narrower than by G₀W₀ in our tests."], "structure": {"cell": {"a": 4.697, "b": 5.703, "c": 18.077, "alpha": 90, "beta": 84.42, "gamma": 91.27}, "sites": [["C", "2i", 0.015, 0.1944, 0.0747], ["C", "2i", 0.0025, 0.4359, 0.6554], ["C", "2i", 0.0328, 0.9726, 0.8029], ["C", "2i", 0.1006, 0.0284, 0.1242], ["C", "2i", 0.1142, 0.7409, 0.5552], ["C", "2i", 0.1368, 0.2646, 0.7047], ["C", "2i", 0.1993, 0.6478, 0.9043], ["C", "2i", 0.2191, 0.5362, 0.5956], ["C", "2i", 0.2465, 0.8133, 0.7815], ["C", "2i", 0.3211, 0.8518, 0.0998], ["C", "2i", 0.3302, 0.6519, 0.832], ["H", "2i", 0.0891, 0.4237, 0.3091], ["H", "2i", 0.1159, 0.1952, 0.0181], ["H", "2i", 0.1786, 0.6485, 0.3681], ["H", "2i", 0.2632, 0.8365, 0.2521], ["H", "2i", 0.2086, 0.9406, 0.4697], ["H", "2i", 0.2355, 0.6736, 0.1101], ["H", "2i", 0.2649, 0.5234, 0.9444], ["H", "2i", 0.2932, 0.4041, 0.5548], ["H", "2i", 0.3483, 0.8184, 0.7251], ["H", "2i", 0.3859, 0.8697, 0.0404], ["H", "2i", 0.4149, 0.5965, 0.6188], ["H", "2i", 0.5122, 0.8717, 0.1295], ["H", "2i", 0.497, 0.5304, 0.8144], ["O", "2i", 0.1045, 0.1531, 0.4237], ["O", "2i", 0.2818, 0.7988, 0.4952], ["O", "2i", 0.3983, 0.2486, 0.7036], ["N", "2i", 0.0506, 0.8624, 0.2487]], "relaxed_in": "r²SCAN+rVV10", "starting_structure": "a measured one from the Crystallography Open Database"}, "values": {"mean_charges_e": {"C": 0.3, "H": 0.13, "O": -1.25, "N": -1.34}, "charges_of_unlike_sites_e": {"C1": -0.05, "C2": -0.01, "C3": 0.37, "C4": 0.0, "C5": 1.64, "C6": 1.51, "C7": -0.05, "C8": 0.0, "C9": -0.03, "C10": -0.03, "C11": -0.03, "H1": 0.06, "H2": 0.04, "H3": 0.09, "H4": 0.5, "H5": 0.66, "H6": 0.03, "H7": 0.04, "H8": 0.08, "H9": 0.07, "H10": 0.02, "H11": 0.08, "H12": 0.04, "H13": 0.06}, "mean_basin_volumes_Å3": {"C": 9.0, "H": 5.7, "O": 17.2, "N": 14.1}}, "ground_state": {"method": "r²SCAN+rVV10", "program": "our DFT code", "energy_above_hull_meV_per_atom": 130, "magnetic_order": "none"}, "notes_on_the_results": {"notes": ["The remaining notes are on the crystal's structure and ground state.", "Its volume ends 10% smaller and its cell's b ends 8% shorter than in the measured structure from which it began. The calculation leaves out thermal and zero-point expansion."]}, "run_times": {"this_property": ["Our DFT code, r²SCAN+rVV10 single point with Bader charges (56 atoms, 80 k-points): 39 s on 16 vCPUs (Intel Xeon)."]}}